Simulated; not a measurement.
{"material": "amorphous InGaZnO₄", "nominal_atomic_percent": {"Ga": 14.29, "In": 14.29, "O": 57.14, "Zn": 14.29}, "how_its_cells_were_made": "The learned potential PET-MAD-S 1.6 cooled 6 melts of about 98 atoms (starting temperature 3200 to 3600 K) at 70 to 230 K/ps, with its pressure corrected to DFT's, to 45% of their starting temperature, and then to 300 K in a few ps. VASP, in r²SCAN+rVV10 without spin, then relaxed each glass's atoms and volume at 0 K. Springs kept the hot anions from pairing. So fast a quench leaves more disorder than a real glass has, and the composition may really crystallise or unmix.", "cell": "Number 4 of 6. One cell's values scatter about the glass's.", "atoms_in_the_cell": {"Ga": 14, "In": 14, "O": 56, "Zn": 14}, "structure": {"method": "A learned potential's quench, last relaxed in r²SCAN+rVV10 by our DFT code.", "cubic_cell_side_angstrom": 10.742, "positions_angstrom": {"Ga": [[2.05, 3.86, 5.77], [3.63, 4.13, 0.08], [8.74, 5.09, 7.56], [6.48, 4.62, 9.64], [8.66, 0.91, 0.7], [9.01, 2.88, 9.46], [0.14, 7.98, 6.96], [4.66, 4.55, 7.07], [9.68, 8.68, 10.72], [4.01, 8.86, 9.43], [2.59, 1.04, 5.28], [0.56, 1.09, 10.33], [6.85, 4.92, 4.65], [0.42, 1.28, 2.93]], "In": [[5.92, 7.89, 4.1], [9.08, 10.52, 8.45], [6.55, 7.32, 7.7], [2.46, 9.23, 3.87], [3.49, 0.82, 0.79], [6.69, 2.28, 6.63], [1.05, 5.18, 8.28], [5.42, 0.29, 3.38], [1.4, 6.76, 0.48], [0.85, 3.68, 1.36], [9.14, 6.57, 2.4], [6.6, 8.83, 0.26], [3.11, 7.31, 6.39], [4.26, 3.57, 3.34]], "O": [[10.26, 6.09, 4.08], [8.39, 3.25, 7.49], [4.76, 1.86, 2.23], [10.56, 5.46, 1.28], [1.97, 4.84, 10.24], [0.12, 9.46, 8.09], [3.69, 10.05, 2.32], [6.28, 8.84, 6.33], [7.29, 10.56, 1.33], [4.75, 6.33, 7.18], [8.49, 0.73, 6.65], [9.66, 8.53, 1.86], [2.92, 4.13, 1.8], [2.51, 5.49, 5.15], [10.34, 1.58, 8.69], [2.2, 0.54, 9.71], [8.27, 3.79, 4.28], [5.67, 5.04, 3.18], [0.3, 3.06, 3.27], [7.86, 3.9, 10.55], [7.57, 6.67, 3.87], [2.87, 8.13, 10.64], [7.62, 5.94, 8.84], [10.5, 7.23, 10.06], [3.99, 10.63, 4.99], [7.47, 5.77, 6.25], [10.06, 10.51, 0.01], [5.57, 7.88, 1.92], [7.78, 6.7, 0.83], [4.89, 10.33, 10.35], [10.15, 6.16, 6.97], [2.89, 3.93, 7.48], [9.99, 2.36, 0.37], [7.81, 1.26, 9.72], [4.07, 2.44, 10.14], [5.75, 3.68, 8.26], [1.99, 7.53, 2.44], [2.91, 2.71, 4.65], [1.68, 7.07, 7.87], [6.61, 1.46, 4.67], [0.29, 3.54, 6.15], [9.32, 0.86, 2.7], [5.25, 1.09, 7.66], [5.47, 3.84, 5.54], [1.46, 1.46, 1.35], [8.2, 8.97, 9.58], [1.36, 8.19, 5.4], [3.98, 7.89, 4.55], [1.28, 0.25, 4.17], [7.02, 9.66, 3.9], [9.23, 8.58, 6.13], [3.46, 9.21, 7.7], [2.15, 1.18, 7.01], [5.13, 5.17, 0.02], [5.56, 7.91, 9.44], [10.01, 4.48, 9.04]], "Zn": [[1.38, 6.56, 4.02], [6.1, 5.97, 1.53], [5.85, 1.14, 9.54], [4.88, 10.17, 6.7], [3.73, 8.18, 1.61], [1.8, 10.28, 8.02], [8.94, 6.89, 5.36], [10.14, 4.21, 4.53], [8.16, 2.0, 3.74], [7.88, 9.88, 5.69], [3.34, 1.98, 8.35], [9.99, 2.12, 6.84], [9.1, 5.7, 10.4], [8.49, 9.74, 2.71]]}}, "density": {"method": "The volume that VASP's r²SCAN+rVV10 gave after the learned potential's quench.", "known_error": "It was 4% from the measured density (root mean square) in 45 oxide glasses and dense films.", "g_per_cm3": 5.89}, "thermal_conductivity": {"method": "Calculated by the harmonic theory of Allen and Feldman, in r²SCAN+rVV10 without spin, by our plane-wave PAW DFT code. That relaxed the cell's atoms again at its volume, to 0.003 eV/Å, and found its force constants by perturbation theory, at 500 eV and Γ. They were interpolated to 4×4×4 wavevectors, with the long-ranged forces of the Born charges. A mode's diffusivity sums its couplings to the others by the heat flux, and we gave that sum's delta function a Gaussian's standard deviation of 1 meV, which is four spacings of the lower half of the modes. The modes have Bose–Einstein statistics, and the structure is frozen at every temperature. Anharmonicity, the long free paths of sound waves, any electrons' heat and a film's interfaces are left out.", "known_error": "It usually reads low, and it failed its check on films. For about 55 bulk oxide glasses at room temperature, it gave a median 0.8 of the measured value, and 0.65 to 1.1 for eight in ten. About a quarter of those were measured as diffusivities, which we multiplied by our own heat capacities. For 19 oxide and nitride films the median was 0.8 too, but that range was 0.5 to 1.6, and it predicted the changes between one laboratory's films no better than assuming none. In–Zn and In–Ga–Zn oxides read 0.45 to 0.75, and no oxide of Hf or Zr could be checked. Other temperatures are nearly unchecked, and the cold values can be much lower still, as Si₃N₄'s was at 100 K.", "at_300_k_w_per_m_k": 0.742, "along_x_y_and_z_at_300_k_w_per_m_k": [0.777, 0.726, 0.724], "by_temperature_w_per_m_k": {"100 K": 0.436, "150 K": 0.562, "200 K": 0.646, "250 K": 0.703, "300 K": 0.742, "400 K": 0.79, "500 K": 0.816, "600 K": 0.831}}, "dielectric_response": {"method": "Perturbation theory in r²SCAN+rVV10 by our DFT code, on a shifted 2×2×2 mesh, with the ions' part from the harmonic modes at Γ. One soft mode can dominate that part in a cell.", "known_error": "These weren't themselves checked against measurements. In 356 oxide cells both constants were a median 2% above those of a method in VASP, whose static constant erred by about 25% against measured oxides. That one was 1.6 to 1.8 times too high for five of nine films with much La or Zr, and only 0.4 to 0.6 of the four highest measured constants, those of Nb₂O₅, SrTa₂O₆, LaLuO₃ and a bismuth borate.", "electronic_dielectric_constant": 4.11, "static_dielectric_constant": 12.8, "mean_born_charges_e": {"Ga": 2.88, "In": 3.25, "O": -2.06, "Zn": 2.1}}, "notes_on_the_results": {"remarks": ["1 of the 6 melts showed Bragg peaks at first, and ended amorphous only when cooled again, faster."]}, "run_times": ["r²SCAN+rVV10 relaxation, perturbation theory with a field and Allen–Feldman sums in our DFT code (98 atoms): 633 s on 16 vCPUs (AMD EPYC)."]}